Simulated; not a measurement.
{"formula": "Ba5Pd2Zn5", "space_group": "C2/m", "property": "electric field gradients and quadrupole couplings", "method": {"name": "r²SCAN", "program": "our DFT code", "known_error": "In our tests on 74 crystals, 83 quadrupole couplings of various elements lay typically 10% from the measured ones, and within 25% four times in five, though small ones can be far off."}, "notes": ["The gradients are for atoms at rest. Vzz is the tensor's principal value of largest size. A coupling is the size of eQVzz/h, for the isotope's tabulated quadrupole moment Q (Stone, IAEA, INDC(NDS)-0833, 2021). A site's number counts its element's sites in the structure's order.", "The gradient at Pd is what is left of large parts that cancel. In our repeats of gradients over 0.3 × 10²¹ V/m² that passed our other checks, our DFT code's and VASP's sizes differed by over a quarter at 3 of 36 sites of Pd and 12 of 55 of Pt."], "caution": "Some of these results are doubtful; see the notes after them.", "structure": {"cell": {"a": 17.592, "b": 4.396, "c": 12.813, "beta": 130.18}, "sites": [["Ba", "2a", 0, 0, 0], ["Ba", "4i", 0.3122, 0, 0.4229], ["Ba", "4i", 0.3871, 0, 0.194], ["Pd", "4i", 0.3834, 0, 0.7399], ["Zn", "2c", 0, 0, 0.5], ["Zn", "4i", 0.0752, 0, 0.3147], ["Zn", "4i", 0.2941, 0, 0.8408]], "relaxed_in": "r²SCAN", "starting_structure": "a calculated one from the Alexandria database"}, "values": {"sites": {"Ba1": {"Vzz_1e21_V_per_m2": -7.59, "asymmetry": 0.64, "isotope": "137Ba", "quadrupole_coupling_size_MHz": 43.3, "highest_NQR_line_MHz": 23.1}, "Ba2": {"Vzz_1e21_V_per_m2": 6.69, "asymmetry": 0.91, "isotope": "137Ba", "quadrupole_coupling_size_MHz": 38.2, "highest_NQR_line_MHz": 21.5}, "Ba3": {"Vzz_1e21_V_per_m2": -5.39, "asymmetry": 0.31, "isotope": "137Ba", "quadrupole_coupling_size_MHz": 30.8, "highest_NQR_line_MHz": 15.6}, "Pd": {"Vzz_1e21_V_per_m2": 5.95, "asymmetry": 0.32, "isotope": "105Pd", "quadrupole_coupling_size_MHz": 94.9, "highest_NQR_line_MHz": 27.9}, "Zn1": {"Vzz_1e21_V_per_m2": -1.42, "asymmetry": 0.78, "Vzz_axis": "at 41° to its shortest bond (to Zn)", "isotope": "67Zn", "quadrupole_coupling_size_MHz": 4.19, "highest_NQR_line_MHz": 1.15}, "Zn2": {"Vzz_1e21_V_per_m2": 6.67, "asymmetry": 0.59, "Vzz_axis": "at 88° to its shortest bond (to Pd)", "isotope": "67Zn", "quadrupole_coupling_size_MHz": 19.7, "highest_NQR_line_MHz": 5.57}, "Zn3": {"Vzz_1e21_V_per_m2": -5.52, "asymmetry": 0.04, "Vzz_axis": "towards a neighbouring Pd", "isotope": "67Zn", "quadrupole_coupling_size_MHz": 16.3, "highest_NQR_line_MHz": 4.88}}}, "ground_state": {"method": "r²SCAN", "program": "our DFT code", "energy_above_hull_meV_per_atom": 57, "magnetic_order": "none"}, "notes_on_the_results": {"notes": ["At Ba1, Ba2, Ba3 and Pd, a coarser mesh of k-points may change the gradient by up to a quarter, or by 0.04 × 10²¹ V/m² where it is small.", "Where the asymmetry is near 1, Vzz's sign and axis say little."]}, "run_times": {"this_property": ["Our DFT code, r²SCAN single point with electric field gradients, 2 runs (12 atoms): 18 s (288 k-points) and 38 s (540 k-points) on 16 vCPUs (AMD EPYC)."]}}